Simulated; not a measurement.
{"formula": "AgCrF4", "space_group": "P2_1/c", "property": "Bader charges", "method": {"name": "r²SCAN+U (U = 1 eV on Cr), with Bader's analysis of the density", "program": "our DFT code", "known_error": "In our tests on over 100 crystals, our DFT code's and VASP's mean charges of an element differed by 0.01 e in the median, and by about 0.3 e at most, in perchlorates, where our DFT code's match a calculation with all the electrons."}, "notes": ["A Bader charge is not an oxidation state: in a salt it's usually smaller, and in an alloy it also counts how the atoms share the space.", "Our own script averages the atoms' charges, and gives any maximum of the density on a bond between two like atoms of a non-metal or metalloid to those atoms.", "The remaining notes are on the crystal's structure and ground state.", "In our tests on five chlorides and bromides, the gap in r²SCAN with a U was up to 1.5 eV too narrow. We have tested no fluoride, whose gap may be several eV too narrow.", "r²SCAN+U can choose the wrong magnetic order, or give one to a crystal that really has none."], "caution": "The crystal's structure or ground state is in some doubt; see the notes after the results.", "values": {"mean_charges_e": {"Ag": 0.82, "Cr": 2.08, "F": -0.72}, "mean_basin_volumes_Å3": {"Ag": 19.6, "Cr": 7.5, "F": 12.5}}, "structure": {"cell": {"a": 5.975, "b": 4.957, "c": 5.253, "beta": 97.3}, "sites": [["Ag", "2a", 0, 0, 0], ["Cr", "2d", 0.5, 0, 0.5], ["F", "4e", 0.2014, 0.1201, 0.4154], ["F", "4e", 0.4104, 0.8167, 0.7958]], "relaxed_in": "r²SCAN+U (U = 1 eV on Cr)", "starting_structure": "a calculated one, made by putting other elements into a structure from the Materials Project or the Crystallography Open Database and relaxing it with the learned potential PET-OMat"}, "ground_state": {"method": "r²SCAN+U", "program": "our DFT code", "energy_above_hull_meV_per_atom": 13, "magnetic_order": "ferromagnetic", "kind_of_order_is_decided_in_this_method": false}, "notes_on_the_results": {"notes": ["The remaining notes are on the crystal's structure and ground state.", "The crystal's relaxation moved far from the starting structure.", "The magnetic order is undecided, since the lowest states are too close to rank with confidence.", "The gap depends on the order: in r²SCAN+U and on the same k-points, another state, with opposed spins and no net moment, has a gap that is 0.44 eV wider."]}, "run_times": {"this_property": ["Our DFT code, r²SCAN+U single point with Bader charges (12 atoms, 250 k-points, spin-polarised): 23 s on 16 vCPUs (AMD EPYC)."]}}